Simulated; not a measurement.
{"formula": "Pb3Zr2TiO9", "space_group": "Cm", "property": "second-order optical susceptibility", "method": {"name": "r²SCAN perturbation theory to third order, for the electrons at low frequency with the ions held", "program": "The DFT code, with our own scripts for the figures over directions", "known_error": "In our tests on 17 crystals with gaps over 1.5 eV in r²SCAN, a main entry was typically 15% from the one measured with infrared light and at worst 3 times it, in NaNO₂, and small entries were far rougher."}, "notes": ["The response has local fields but no excitons, and keeps r²SCAN's own gap, which is about 3.3 eV on its k-mesh, though a mesh can miss the band edges.", "d is half of χ⁽²⁾, in Voigt's notation with x, y and z along a, b and c. Symmetry, and Kleinman's at low frequency, gives the entries that aren't listed, and all change sign in the inverted crystal.", "A powder's d is Kurtz and Perry's root mean square over orientations, which ignores phase matching. The largest d is a size, without its sign.", "Where a cation has a lone pair, as Pb, Bi and Sn can, r²SCAN can greatly overstate the polar distortion, as it did in PbTiO₃ and Sn₂P₂S₆.", "The tests that give the known error had no compound of Pb.", "The values leave out spin–orbit coupling.", "The remaining notes are on the crystal's structure and ground state.", "In a wide-gap oxide of Ti, V, Nb, Ta, Mo or W, the gap in r²SCAN is typically 0 to 15% below the measured edge of absorption, by our tests.", "With spin–orbit coupling a gap in r²SCAN is usually too narrow, so it needn't be nearer the real one than the gap without."], "values": {"powder_d_pm_per_V": 6.11, "largest_d_with_pump_and_harmonic_polarised_alike_pm_per_V": 10.4, "light_polarised_for_that_d": "at θ = 42° from z and φ = 180° from x", "d_pm_per_V": {"d11": -7.14, "d13": -6.83, "d32": 2.74, "d12": 2.36, "d33": 1.68, "d31": -0.01}, "refractive_indices_for_light_polarised": {"at θ = 70° from z and φ = 180° from x": 2.308, "at θ = 20° from z and φ = 0° from x": 2.402, "along b": 2.417}, "miller_ratio_pm_per_V": 0.061}, "structure": {"cell": {"a": 5.96, "b": 5.84, "c": 12.179, "beta": 90.65}, "sites": [["Pb", "2a", 0, 0, 0], ["Pb", "2a", 0.0036, 0, 0.3425], ["Pb", "2a", 0.0024, 0, 0.6864], ["Zr", "2a", 0.4472, 0, 0.1843], ["Zr", "2a", 0.4486, 0, 0.5276], ["Ti", "2a", 0.4715, 0, 0.8564], ["O", "2a", 0.3997, 0, 0.0159], ["O", "2a", 0.403, 0, 0.7053], ["O", "2a", 0.4046, 0, 0.3602], ["O", "4b", 0.1586, 0.2517, 0.8633], ["O", "4b", 0.1656, 0.2363, 0.1965], ["O", "4b", 0.1679, 0.2369, 0.5393]], "relaxed_in": "r²SCAN", "starting_structure": "a calculated one from the Materials Project"}, "ground_state": {"method": "r²SCAN", "program": "dft", "energy_above_hull_meV_per_atom": 32, "magnetic_order": "none"}, "notes_on_the_results": {"notes": ["Miller's ratio is the powder's d over the cube of the mean linear susceptibility. The run bounds its own numerical error at 0.01 pm/V in an entry of d."]}, "run_times": {"this_property": ["r²SCAN DFPT Raman tensors and χ⁽²⁾ with their ground state (15 atoms, 32 k-points, 192-point k-mesh for the density and further k-points of its own for the field's response): 2.4 min on 16 vCPUs (AMD EPYC)."]}}